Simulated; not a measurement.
{"formula": "LiIn2PaS6", "space_group": "R3", "property": "effective masses", "method": {"name": "r²SCAN without spin–orbit coupling or phonons, as the bare bands' conductivity masses, averaged over each edge's carriers at 300 K", "program": "The DFT code and BoltzTraP2 26.3.1"}, "notes": ["A carrier's mass is the harmonic mean over directions.", "The distance to the next band is the least at one k-point, among the states within 0.1 eV of the edge.", "In reality an actinide's 5f bands are much changed by spin–orbit coupling and by correlation, which are left out, so the figures for any edge that is made of them are only a rough guide.", "Coordinates of k are in the reciprocal axes of the conventional cell.", "The remaining notes are on the crystal's structure and ground state.", "Few compounds of Pa have been made, so a missing competing phase is likelier than usual.", "The gap in r²SCAN is typically 20 to 30% too narrow, by our tests.", "With spin–orbit coupling a gap in r²SCAN is usually too narrow, so it needn't be nearer the real one than the gap without."], "caution": "Some of these results are doubtful; see the notes after them.", "values": {"electron_mass_mₑ": 9.8, "electron_masses_by_direction_mₑ": {"in the ab plane": 12, "along c": 7.4}, "electron_density_of_states_mass_mₑ": 11, "effective_density_of_conduction_states_at_300_K_per_cm3": 8.8e+20, "conduction_bottom_at": "near k = (0, 0, 0.6)", "distance_to_the_next_conduction_band_eV": 0.05, "hole_mass_mₑ": 2.2, "hole_masses_by_direction_mₑ": {"in the ab plane": 2.0, "along c": 2.8}, "hole_density_of_states_mass_mₑ": 9.3, "effective_density_of_valence_states_at_300_K_per_cm3": 7.2e+20, "valence_top_at": "near k = (0.25, 0.3, 0.42)", "distance_to_the_next_valence_band_eV": 0.01}, "structure": {"cell": {"a": 6.591, "c": 18.058}, "sites": [["Li", "3a", 0, 0, 0], ["In", "3a", 0, 0, 0.1985], ["In", "3a", 0, 0, 0.7021], ["Pa", "3a", 0, 0, 0.5068], ["S", "9b", 0.0004, 0.6889, 0.5994], ["S", "9b", 0.0048, 0.3107, 0.0966]], "relaxed_in": "r²SCAN", "starting_structure": "a calculated one from the Alexandria database"}, "ground_state": {"method": "r²SCAN", "program": "dft", "energy_above_hull_meV_per_atom": 80, "magnetic_order": "none"}, "notes_on_the_results": {"on_the_method": {"known_error": "We have no test on bands as narrow as its electrons', whose masses depend strongly on the functional, and whose real carriers often hop as small polarons."}}, "run_times": {"this_property": ["r²SCAN single point with band energies, 3 runs (10 atoms, 50 k-points): from 13 s (bands at 2 k-points) to 24 s (bands at 39 k-points) on 4 vCPUs (Intel Xeon), summing to 58 s.", "r²SCAN single point with band energies, 4 runs (10 atoms, 50 k-points): from 19 s (bands at 266 k-points) to 66 s (bands at 320 k-points) on 16 vCPUs (Intel Xeon), summing to 2.2 min.", "BoltzTraP2, band interpolation and Boltzmann transport (10 atoms, 10 bands, 596 irreducible k-points): 27 s on 4 vCPUs (AMD EPYC).", "Together these used 40 vCPU-minutes."]}}